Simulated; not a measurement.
{"material": "RhGe on AlGaN₂(000-1)", "family": "contacts to nitride semiconductors", "design": {"semiconductor": "AlGaN2", "face": "(000-1)", "contact": "RhGe"}, "name": "RhGe on AlGaN₂(000-1)", "semiconductor": "AlGaN2", "semiconductor_face": "(000-1)", "contact": "RhGe", "contact_structure": "MnP type", "contact_space_group": "Pnma", "spin": "none, so any magnetic order is left out", "terminating_element": null, "segregated_element": null, "method": "Periodic cells of alternating semiconductor and contact, each with two interfaces and its own orientation of the contact, which takes the strain. The learned potential PET-MAD chose each cell's endings and arrangement. Our DFT code then relaxed all but the semiconductor's middle in r²SCAN (PAW, 480 eV). A barrier joins r²SCAN's Fermi level to the bulk's HSE06 band edges through the electrostatic potential in that middle, with spin–orbit coupling in the valence edge. It is the named face's, and the interface energy is the mean of that face's and the opposite one's. The interface energy is against the bulk semiconductor and the strained contact, whose strain energy is the learned potential's, at the chemical potentials given, which are in the middle of any range that is left free, and against the pure element for any added atoms. That with no reservoir has each cell at the potentials that favour it least, of those that the two crystals allow with the difference between the two mixed elements held as given. A relaxation has settled once its forces are under 0.12 eV/Å and the next step promises under 0.03 eV, or once they are under 0.35 eV/Å and two steps have gained under 0.03 eV.", "check_against_measurements": {"summary": "This method failed its comparison with measurements on such contacts. Against published electron barriers of 13 contacts on GaN and AlN, it was 1.16 eV off (root mean square), though studies of n-type and p-type layers differ by more than that among themselves. Within one study, the difference between two contacts was 1.00 eV off, which is worse than the 0.42 eV of predicting none. AlGaN₂, BN, most compounds and interface energies are unchecked. That comparison came before the search was made to favour stoichiometric faces, and a rerun of most of its cases was still worse than predicting none. The calculated gaps of GaN and AlN are 3.15 and 5.61 eV, against a measured 3.43 (Liu et al., MRS Proceedings) and 6.02 (Physical Review B 82, 075208, 2010). So these values are this method's, and aren't known to be a real contact's.", "properties": {}}, "notes": ["with one cell, the barrier is that of the arrangement found, and another search could give a different one", "across this face the ordered alloy is a stack of pure planes, and each face is tried with only three of its four endings, so which parent compound's layer the contact meets, and a surplus of up to a plane, needn't be a preference", "on this polar face the barrier is rough, as the potential's slope in the semiconductor's middle is followed in a straight line to the face", "every interface is clean and at 0 K; the search lets the outer 3 to 4 Å of each crystal mix, which for a reactive metal can take up most or all of the contact, as that may be only 11 Å thick", "the search is short and can miss the lowest arrangement, and the barriers have no image lowering or band bending", "the k-mesh is shifted to leave out the zone's centre, so states at a band's very edge aren't sampled; a negative barrier means that the Fermi level lies in the band, and its size is rough", "VASP supplied the band edges' small steps from the k-mesh to the true extrema, and the spin–orbit shift", "the two mixed elements' chemical potentials differ as the energies of formation of AlN and GaN do, or as nearly as the contact allows", "in choosing the cells, any more or less N than a stoichiometric face has was priced at whichever end of the semiconductor's range of chemical potentials favours it least", "AlGaN₂ is an ordered crystal, which stands for the alloy with equal parts", "the search could add or remove outer atoms, so the element that meets the contact needn't be the one that usually ends this face"], "caution": "Some of these results are doubtful; see the notes after them.", "electron_barrier_eV": 2.32, "hole_barrier_eV": 1.87, "hse06_band_gap_eV": 4.18, "interface_energy_J_per_m2": 1.93, "interface_energy_with_no_reservoir_J_per_m2": 2.06, "values_are": "means over the cells", "cells_without_a_result": 0, "barrier_standard_error_eV": 0.27, "barrier_standard_error_is": "from the 0.27 eV by which such a contact's cells usually scatter", "chemical_potentials_against_the_elements_eV": {"Al": -2.6, "Ga": -0.65, "N": -0.65, "Rh": -0.56, "Ge": -0.56}, "cells": [{"contact_face": "(010)", "contact_strains_percent": [-2.1, -3.7], "area_angstrom2": 34.3, "formula": "Al20Ga16Ge16N36Rh17", "electron_barrier_eV": 2.32, "hole_barrier_eV": 1.87, "interface_energy_J_per_m2": 1.93, "rough_electron_barrier_at_the_opposite_face_eV": 1.5, "k_mesh": [6, 4, 1], "largest_force_eV_per_angstrom": 0.115, "relaxation_settled": true, "thickest_mixed_layer_angstrom": 0.0, "contact_atoms": 33, "contact_atoms_over_3.6_angstrom_from_the_semiconductors": 24, "structure_from_the_learned_potential": {"lattice_angstrom": [[4.718, 2.724, 0.0], [-3.145, 5.448, 0.0], [0.412, -1.799, 37.585]], "species": ["Ge", "Rh", "Ge", "Rh", "Ge", "Ge", "Rh", "Rh", "Rh", "Al", "Al", "Al", "Al", "N", "N", "N", "N", "Ga", "Ga", "Ga", "Ga", "N", "N", "N", "N", "Al", "Al", "Al", "Al", "N", "N", "N", "N", "Ga", "Ga", "Ga", "Ga", "N", "N", "N", "N", "Al", "Al", "Al", "Al", "N", "N", "N", "N", "Ga", "Ga", "Ga", "Ga", "N", "N", "N", "N", "Al", "Al", "Al", "Al", "N", "N", "N", "N", "Ga", "Ga", "Ga", "Ga", "N", "N", "N", "N", "Al", "Al", "Al", "Al", "N", "N", "N", "N", "Ge", "Ge", "Rh", "Rh", "Rh", "Rh", "Ge", "Ge", "Rh", "Rh", "Ge", "Ge", "Ge", "Rh", "Ge", "Rh", "Rh", "Rh", "Ge", "Ge", "Ge", "Rh", "Ge", "Rh"], "cartesian_positions_angstrom": [[3.77, 2.73, -14.745], [1.45, 3.433, -14.694], [-0.663, 4.968, -14.69], [-1.233, 2.587, -14.653], [1.542, 5.278, -13.047], [0.522, 1.931, -13.024], [-2.505, 4.879, -13.009], [-0.368, 6.618, -12.843], [3.151, 3.766, -12.243], [-0.025, 5.508, -10.548], [-3.103, 5.389, -10.519], [1.577, 2.687, -10.474], [3.144, 5.454, -10.426], [0.006, 3.661, -9.986], [3.166, 3.602, -9.931], [1.58, 6.334, -9.879], [1.552, 0.9, -9.863], [0.005, 3.649, -7.952], [1.566, 6.35, -7.913], [-1.577, 6.349, -7.907], [3.155, 3.623, -7.886], [-1.559, 2.726, -7.301], [1.566, 2.73, -7.296], [-3.147, 5.439, -7.27], [-0.002, 5.443, -7.276], [-1.567, 2.725, -5.379], [0.001, 5.445, -5.371], [0.002, -0.003, -5.364], [1.57, 2.726, -5.376], [1.576, 6.351, -4.819], [-1.572, 6.357, -4.819], [3.144, 3.632, -4.823], [0.0, 3.63, -4.817], [1.573, 6.356, -2.846], [-1.573, 6.356, -2.846], [3.145, 3.632, -2.846], [0.0, 3.632, -2.846], [-1.573, 2.724, -2.178], [0.0, 5.448, -2.178], [0.0, 0.0, -2.178], [1.573, 2.724, -2.178], [-1.573, 2.724, -0.286], [0.0, 5.448, -0.286], [0.0, 0.0, -0.286], [1.573, 2.724, -0.286], [1.573, 6.356, 0.286], [-1.573, 6.356, 0.286], [3.145, 3.632, 0.286], [0.0, 3.632, 0.286], [1.573, 6.356, 2.252], [-1.573, 6.356, 2.252], [3.145, 3.632, 2.252], [0.0, 3.632, 2.252], [-1.573, 2.724, 2.919], [0.0, 5.448, 2.919], [0.0, 0.0, 2.919], [1.573, 2.724, 2.919], [-1.574, 2.723, 4.81], [-0.001, 5.448, 4.81], [0.003, 0.001, 4.812], [1.575, 2.726, 4.812], [1.57, 6.355, 5.386], [-1.571, 6.358, 5.391], [3.148, 3.632, 5.391], [-0.002, 3.63, 5.386], [1.57, 6.358, 7.343], [-0.0, 3.63, 7.343], [3.15, 3.63, 7.355], [1.573, 0.914, 7.355], [0.0, 5.441, 8.015], [-1.58, 2.73, 8.015], [-3.138, 5.442, 8.02], [1.57, 2.736, 8.02], [-0.038, 5.442, 9.897], [3.121, 5.418, 9.897], [1.604, 2.728, 9.921], [0.018, 0.026, 9.922], [1.589, 0.929, 10.446], [3.171, 3.636, 10.447], [1.55, 6.333, 10.479], [-0.031, 3.624, 10.48], [1.089, 6.533, 12.331], [-0.09, 3.126, 12.331], [1.789, 1.512, 12.534], [3.777, 3.518, 12.536], [2.685, 5.8, 14.023], [0.076, 4.873, 14.026], [-2.323, 5.482, 14.112], [2.014, 3.417, 14.114], [1.859, 1.62, 15.726], [3.909, 3.52, 15.73], [1.063, 6.403, 15.838], [-0.216, 3.165, 15.837], [-2.34, 5.585, 17.553], [2.662, 5.738, 17.579], [2.094, 3.343, 17.554], [0.014, 4.878, 17.584], [1.854, 1.645, 19.341], [3.931, 3.498, 19.339], [1.065, 6.414, 19.343], [-0.206, 3.153, 19.34], [-2.34, 5.583, 21.121], [2.668, 5.745, 21.113], [2.082, 3.371, 21.097], [0.018, 4.87, 21.113]]}, "structure_relaxed_in_r2scan": {"lattice_angstrom": [[4.718, 2.724, 0.0], [-3.145, 5.448, 0.0], [0.431, -1.762, 37.46]], "species": ["Ge", "Rh", "Ge", "Rh", "Ge", "Ge", "Rh", "Rh", "Rh", "Al", "Al", "Al", "Al", "N", "N", "N", "N", "Ga", "Ga", "Ga", "Ga", "N", "N", "N", "N", "Al", "Al", "Al", "Al", "N", "N", "N", "N", "Ga", "Ga", "Ga", "Ga", "N", "N", "N", "N", "Al", "Al", "Al", "Al", "N", "N", "N", "N", "Ga", "Ga", "Ga", "Ga", "N", "N", "N", "N", "Al", "Al", "Al", "Al", "N", "N", "N", "N", "Ga", "Ga", "Ga", "Ga", "N", "N", "N", "N", "Al", "Al", "Al", "Al", "N", "N", "N", "N", "Ge", "Ge", "Rh", "Rh", "Rh", "Rh", "Ge", "Ge", "Rh", "Rh", "Ge", "Ge", "Ge", "Rh", "Ge", "Rh", "Rh", "Rh", "Ge", "Ge", "Ge", "Rh", "Ge", "Rh"], "cartesian_positions_angstrom": [[3.774, 2.703, -14.729], [1.446, 3.402, -14.696], [-0.631, 4.938, -14.682], [-1.239, 2.557, -14.692], [1.537, 5.306, -13.086], [0.52, 1.952, -13.012], [-2.476, 4.897, -12.996], [-0.367, 6.638, -12.851], [3.145, 3.821, -12.248], [-0.034, 5.512, -10.584], [-3.098, 5.379, -10.55], [1.572, 2.676, -10.483], [3.141, 5.464, -10.449], [0.005, 3.662, -9.966], [3.166, 3.592, -9.923], [1.571, 6.326, -9.87], [1.544, 0.896, -9.848], [0.005, 3.653, -7.975], [1.566, 6.352, -7.933], [-1.579, 6.35, -7.922], [3.156, 3.625, -7.927], [-1.558, 2.724, -7.294], [1.569, 2.737, -7.288], [-3.151, 5.441, -7.26], [-0.002, 5.445, -7.264], [-1.568, 2.724, -5.389], [0.0, 5.446, -5.377], [-0.002, -0.002, -5.372], [1.57, 2.729, -5.386], [1.576, 6.352, -4.808], [-1.574, 6.359, -4.809], [3.142, 3.633, -4.809], [-0.002, 3.631, -4.806], [1.573, 6.356, -2.846], [-1.573, 6.356, -2.846], [3.145, 3.632, -2.846], [0.0, 3.632, -2.846], [-1.573, 2.724, -2.178], [0.0, 5.448, -2.178], [0.0, 0.0, -2.178], [1.573, 2.724, -2.178], [-1.573, 2.724, -0.286], [0.0, 5.448, -0.286], [0.0, 0.0, -0.286], [1.573, 2.724, -0.286], [1.573, 6.356, 0.286], [-1.573, 6.356, 0.286], [3.145, 3.632, 0.286], [0.0, 3.632, 0.286], [1.573, 6.356, 2.252], [-1.573, 6.356, 2.252], [3.145, 3.632, 2.252], [0.0, 3.632, 2.252], [-1.573, 2.724, 2.919], [0.0, 5.448, 2.919], [0.0, 0.0, 2.919], [1.573, 2.724, 2.919], [-1.579, 2.719, 4.817], [-0.008, 5.445, 4.817], [-0.006, -0.002, 4.82], [1.567, 2.721, 4.82], [1.564, 6.35, 5.383], [-1.579, 6.352, 5.389], [3.139, 3.629, 5.388], [-0.01, 3.629, 5.383], [1.557, 6.348, 7.349], [-0.016, 3.625, 7.349], [3.136, 3.625, 7.362], [1.561, 0.906, 7.362], [-0.012, 5.434, 8.013], [-1.592, 2.723, 8.013], [-3.152, 5.432, 8.006], [1.555, 2.728, 8.006], [-0.054, 5.436, 9.912], [3.106, 5.411, 9.912], [1.579, 2.717, 9.915], [-0.004, 0.012, 9.915], [1.561, 0.918, 10.421], [3.146, 3.62, 10.422], [1.534, 6.328, 10.481], [-0.045, 3.616, 10.48], [1.118, 6.53, 12.36], [-0.072, 3.155, 12.358], [1.791, 1.51, 12.496], [3.777, 3.525, 12.494], [2.772, 5.811, 14.026], [0.132, 4.939, 14.027], [-2.293, 5.504, 14.126], [2.054, 3.428, 14.126], [1.883, 1.625, 15.729], [3.926, 3.538, 15.734], [1.094, 6.454, 15.839], [-0.15, 3.165, 15.836], [-2.309, 5.572, 17.535], [2.711, 5.746, 17.531], [2.102, 3.374, 17.534], [0.05, 4.91, 17.529], [1.894, 1.64, 19.282], [3.95, 3.523, 19.296], [1.111, 6.448, 19.28], [-0.145, 3.161, 19.265], [-2.305, 5.555, 21.019], [2.717, 5.744, 21.035], [2.062, 3.399, 21.0], [0.044, 4.902, 21.002]]}}], "notes_on_the_results": {"notes": ["the search could add or remove atoms at the chemical potentials given, as if from a reservoir, and the interface energy includes what that gained; had the two crystals been their only source, with pure elements left over or the alloy's proportions shifted, the same cells would give 2.06 J/m², or less if those elements reacted in turn", "the learned potential has this contact's own cell up to 4% from r²SCAN's, so its choice of cells, and the strain energy that the interface energy rests on, are less sure"]}, "run_times": ["structure search with the learned potential PET-MAD, 2 runs (102 to 105 atoms): 586 to 636 s each on 16 vCPUs (AMD EPYC).", "r²SCAN relaxation in our DFT code (105 atoms): 236 s on 16 vCPUs (Intel Xeon).", "r²SCAN single point in our DFT code (105 atoms): 617 s on 16 vCPUs (Intel Xeon)."]}